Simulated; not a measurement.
{"formula": "Y3Ga3Cr2O12", "space_group": "Ia-3d", "property": "magnetic ground state among collinear orders", "method": {"name": "r²SCAN+U (U = 1 eV on Cr)", "program": "dft", "known_error": "On oxides and halides with a U in our tests, it told rightly whether a magnet has a net moment or is an antiferromagnet in 158 of 184, missed measured ordered moments by 0.3 μB on average, and gave an order to 10 of 11 that really have none. Its competing phases and elements may have used any of our builds. Put on one zero, their energies agreed within 0.13 meV per atom in nine of ten, but about one magnetic run in fifty ended in another state."}, "notes": ["The moments are spins alone, and a site's is that within a sphere whose radius is about 0.4 of its atom's shortest bond.", "In our tests on oxides, the gap in r²SCAN with a U missed measured ones by 0.5 eV on average, and was about as often too wide as too narrow."], "caution": "Some of these results are doubtful; see the notes after them.", "values": {"magnetic_order": "antiferromagnetic", "kind_of_order_is_decided_in_this_method": false, "net_moment_μB_per_formula_unit": 0.0, "site_moments_μB": {"Cr": [2.47, -2.47]}, "list_of_orders": [{"order": "the ground state's order (spins opposed in all of the Cr–Cr pairs at 5.32 Å and none at 6.14 Å)", "energy_meV_per_magnetic_atom": -0.4}, {"order": "spins opposed in 3/4 of the Cr–Cr pairs at 5.32 Å and 1/4 at 6.14 Å", "energy_meV_per_magnetic_atom": -0.1}, {"order": "parallel spins", "energy_meV_per_magnetic_atom": 0}, {"order": "spins opposed in half of the Cr–Cr pairs at 5.32 Å and 1/3 at 6.14 Å", "energy_meV_per_magnetic_atom": 0.0}]}, "structure": {"cell": {"a": 12.286}, "sites": [["Y", "24c", 0.125, 0, 0.25], ["Ga", "24d", 0.375, 0, 0.25], ["Cr", "16a", 0, 0, 0], ["O", "96h", 0.0276, 0.056, 0.6505]], "relaxed_in": "r²SCAN+U (U = 1 eV on Cr)", "starting_structure": "a calculated one from the Materials Project"}, "ground_state": {"method": "r²SCAN+U", "program": "dft", "energy_above_hull_meV_per_atom": 0}, "notes_on_the_results": {"notes": ["By their coarse meshes of k-points, the list's energies can be several meV off.", "The lowest orders that were compared lie within 1 meV per magnetic atom of each other, so in this method the crystal would order only below about 10 K, if at all, unless other pairs of spins couple more strongly.", "The magnetic order is undecided, since the lowest states are too close to rank with confidence. One of them has a net moment of 1.5 μB per formula unit, and the values are for another. Spins are opposed in all of the Cr–Cr pairs at 5.32 Å and in none at 6.14 Å. The spins form alternating (100) layers, 3.1 Å apart.", "This is the lowest state found from 16 collinear starts. The list's distances and energies, per Cr, are from rougher runs with fewer k-points, on the structure relaxed from parallel spins. With the full k-points, and relaxed only where that promised a gain, this state lies 0.4 meV per Cr below parallel spins. Relaxing this order promised next to no gain, so its structure is the one to which the parallel start relaxed. In the rougher runs, an opposed order at +0.5 meV per Cr has a gap in r²SCAN+U that is 0.22 eV wider than parallel spins'. The list leaves out further states, from +0.1 up."]}}